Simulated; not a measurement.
{"formula": "C15H10F6S2", "space_group": "P-1", "property": "band gap", "method": {"name": "HSE06, without phonons or spin–orbit coupling, but for the values that name the coupling", "program": "dft", "known_error": ""}, "notes": ["Coordinates of k are in the reciprocal axes of the conventional cell."], "values": {"band_gap_eV": 3.67, "gap_type": "direct", "valence_top_at": "zone-boundary point k = (0.5, 0.5, 0)", "conduction_bottom_at": "zone-boundary point k = (0.5, 0.5, 0)", "least_direct_gap_eV": 3.67, "band_gap_with_spin_orbit_eV": 3.67}, "structure": {"cell": {"a": 8.511, "b": 9.53, "c": 10.506, "alpha": 77.53, "beta": 66.24, "gamma": 66.58}, "sites": [["C", "2i", 0.0214, 0.125, 0.1985], ["C", "2i", 0.0594, 0.76, 0.4619], ["C", "2i", 0.0796, 0.886, 0.3521], ["C", "2i", 0.2032, 0.0502, 0.1749], ["C", "2i", 0.2383, 0.9117, 0.2612], ["C", "2i", 0.2674, 0.7102, 0.0502], ["C", "2i", 0.2628, 0.2747, 0.7647], ["C", "2i", 0.3103, 0.5763, 0.1495], ["C", "2i", 0.3231, 0.4138, 0.7442], ["C", "2i", 0.3477, 0.3215, 0.2818], ["C", "2i", 0.4097, 0.5478, 0.2351], ["C", "2i", 0.4211, 0.8064, 0.2521], ["C", "2i", 0.4323, 0.4002, 0.3089], ["C", "2i", 0.443, 0.135, 0.741], ["C", "2i", 0.4895, 0.6515, 0.2469], ["H", "2i", -0.0577, 0.8027, 0.5556], ["H", "2i", -0.0416, 0.3312, 0.5727], ["H", "2i", 0.0426, 0.7701, 0.8528], ["H", "2i", 0.1339, 0.7967, 0.0976], ["H", "2i", 0.181, 0.7089, 0.4905], ["H", "2i", 0.3091, 0.0889, 0.0956], ["H", "2i", 0.3699, 0.7648, 0.0155], ["H", "2i", 0.2673, 0.6745, 0.9584], ["H", "2i", 0.3427, 0.209, 0.3237], ["H", "2i", 0.5049, 0.3567, 0.3811], ["S", "2i", 0.1085, 0.9695, 0.6725], ["S", "2i", 0.2437, 0.4235, 0.164], ["F", "2i", 0.1463, 0.265, 0.8966], ["F", "2i", 0.1787, 0.285, 0.6771], ["F", "2i", 0.2013, 0.5159, 0.8417], ["F", "2i", 0.3231, 0.4897, 0.6179], ["F", "2i", 0.4161, 0.0175, 0.837], ["F", "2i", 0.5012, 0.9194, 0.3858]], "relaxed_in": "r²SCAN+rVV10", "starting_structure": "a measured one from the Crystallography Open Database"}, "ground_state": {"method": "r²SCAN+rVV10", "program": "dft", "energy_above_hull_meV_per_atom": 256, "band_gap_eV": 2.93, "magnetic_order": "none"}, "notes_on_the_results": {"notes": ["The conduction bands are as low at Γ, to within 0.01 eV.", "Spin–orbit coupling doesn't change the gap in r²SCAN on this structure, and so is taken not to change HSE06's.", "The remaining notes are on the crystal's structure and ground state.", "Its volume ends 10% smaller and its cell's c ends 6% shorter than in the measured structure from which it began. The calculation leaves out thermal and zero-point expansion."]}, "run_times": {"this_property": ["HSE06 single point with band energies (66 atoms, 12 k-points, bands at 7 k-points): 55 s on 32 vCPUs (Intel Xeon).", "r²SCAN single point, 2 runs (66 atoms): 19 s (18 k-points) and 52 s (75 k-points) on 16 vCPUs (Intel Xeon).", "r²SCAN single point with band energies, 2 runs (66 atoms, 18 k-points): 32 s (bands at 42 k-points) and 52 s (bands at 69 k-points) on 16 vCPUs (Intel Xeon).", "r²SCAN+SOC single point with band energies (66 atoms, 18 k-points, with a search for the band edges over many further k-points): 62 s on 16 vCPUs (Intel Xeon).", "Together these used 87 vCPU-minutes.", "Of these, the runs added for a study of the band edges with spin–orbit coupling (methods run: r²SCAN, r²SCAN+SOC) used 58 vCPU-minutes.", "A calculation may also rest on runs that weren't added for it."]}}